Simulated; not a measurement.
{"formula": "C11H15N5O3S", "space_group": "P2_1", "property": "electric field gradients and quadrupole couplings", "method": {"name": "r²SCAN+rVV10", "program": "dft", "known_error": "In our tests on 74 crystals, 83 quadrupole couplings of various elements lay typically 10% from the measured ones, and within 25% four times in five, though small ones can be far off."}, "notes": ["The gradients are for atoms at rest. Vzz is the tensor's principal value of largest size. A coupling is the size of eQVzz/h, for the isotope's tabulated quadrupole moment Q (Stone, IAEA, INDC(NDS)-0833, 2021). A site's number counts its element's sites in the structure's order.", "Our tests had no ²H, and no ¹⁴N in a molecule. Where water or a CH₃, NH₃ or NH₄ group turns, a measured coupling is an average, and can be far smaller.", "The remaining notes are on the crystal's structure and ground state.", "In a crystal of molecules, the gap in r²SCAN+rVV10 was typically 35 to 45% narrower than by G₀W₀ in our tests."], "caution": "Some of these results are doubtful; see the notes after them.", "values": {"sites": {"C1": {"Vzz_1e21_V_per_m2": 3.26, "asymmetry": 0.33}, "C2": {"Vzz_1e21_V_per_m2": 1.09, "asymmetry": 0.95}, "C3": {"Vzz_1e21_V_per_m2": 4.37, "asymmetry": 0.16}, "C4": {"Vzz_1e21_V_per_m2": 3.71, "asymmetry": 0.38}, "C5": {"Vzz_1e21_V_per_m2": -3.75, "asymmetry": 0.72}, "C6": {"Vzz_1e21_V_per_m2": -2.15, "asymmetry": 0.48}, "C7": {"Vzz_1e21_V_per_m2": 3.16, "asymmetry": 0.35}, "C8": {"Vzz_1e21_V_per_m2": 3.0, "asymmetry": 0.12}, "C9": {"Vzz_1e21_V_per_m2": 2.07, "asymmetry": 0.19}, "C10": {"Vzz_1e21_V_per_m2": 1.97, "asymmetry": 0.95}, "C11": {"Vzz_1e21_V_per_m2": 0.51, "asymmetry": 0.25}, "H1": {"Vzz_1e21_V_per_m2": 2.81, "asymmetry": 0.02, "isotope": "2H", "quadrupole_coupling_size_MHz": 0.194, "highest_NQR_line_MHz": 0.146}, "H2": {"Vzz_1e21_V_per_m2": 2.61, "asymmetry": 0.07, "isotope": "2H", "quadrupole_coupling_size_MHz": 0.181, "highest_NQR_line_MHz": 0.139}, "H3": {"Vzz_1e21_V_per_m2": 2.68, "asymmetry": 0.09, "isotope": "2H", "quadrupole_coupling_size_MHz": 0.185, "highest_NQR_line_MHz": 0.143}, "H4": {"Vzz_1e21_V_per_m2": 2.59, "asymmetry": 0.05, "isotope": "2H", "quadrupole_coupling_size_MHz": 0.179, "highest_NQR_line_MHz": 0.136}, "H5": {"Vzz_1e21_V_per_m2": 2.73, "asymmetry": 0.03, "isotope": "2H", "quadrupole_coupling_size_MHz": 0.189, "highest_NQR_line_MHz": 0.143}, "H6": {"Vzz_1e21_V_per_m2": 2.61, "asymmetry": 0.05, "isotope": "2H", "quadrupole_coupling_size_MHz": 0.18, "highest_NQR_line_MHz": 0.138}, "H7": {"Vzz_1e21_V_per_m2": 2.59, "asymmetry": 0.05, "isotope": "2H", "quadrupole_coupling_size_MHz": 0.179, "highest_NQR_line_MHz": 0.136}, "H8": {"Vzz_1e21_V_per_m2": 3.16, "asymmetry": 0.16, "isotope": "2H", "quadrupole_coupling_size_MHz": 0.218, "highest_NQR_line_MHz": 0.172}, "H9": {"Vzz_1e21_V_per_m2": 3.55, "asymmetry": 0.15, "isotope": "2H", "quadrupole_coupling_size_MHz": 0.245, "highest_NQR_line_MHz": 0.193}, "H10": {"Vzz_1e21_V_per_m2": 3.67, "asymmetry": 0.14, "isotope": "2H", "quadrupole_coupling_size_MHz": 0.254, "highest_NQR_line_MHz": 0.199}, "H11": {"Vzz_1e21_V_per_m2": 2.96, "asymmetry": 0.19, "isotope": "2H", "quadrupole_coupling_size_MHz": 0.204, "highest_NQR_line_MHz": 0.163}, "H12": {"Vzz_1e21_V_per_m2": 2.76, "asymmetry": 0.05, "isotope": "2H", "quadrupole_coupling_size_MHz": 0.191, "highest_NQR_line_MHz": 0.145}, "H13": {"Vzz_1e21_V_per_m2": 2.81, "asymmetry": 0.05, "isotope": "2H", "quadrupole_coupling_size_MHz": 0.194, "highest_NQR_line_MHz": 0.148}, "H14": {"Vzz_1e21_V_per_m2": 2.81, "asymmetry": 0.06, "isotope": "2H", "quadrupole_coupling_size_MHz": 0.194, "highest_NQR_line_MHz": 0.149}, "H15": {"Vzz_1e21_V_per_m2": 2.89, "asymmetry": 0.07, "isotope": "2H", "quadrupole_coupling_size_MHz": 0.2, "highest_NQR_line_MHz": 0.153}, "O1": {"Vzz_1e21_V_per_m2": 17.9, "asymmetry": 0.99, "isotope": "17O", "quadrupole_coupling_size_MHz": 11.1, "highest_NQR_line_MHz": 2.94}, "O2": {"Vzz_1e21_V_per_m2": 16.1, "asymmetry": 0.97, "isotope": "17O", "quadrupole_coupling_size_MHz": 9.95, "highest_NQR_line_MHz": 2.65}, "O3": {"Vzz_1e21_V_per_m2": -16.5, "asymmetry": 0.93, "isotope": "17O", "quadrupole_coupling_size_MHz": 10.2, "highest_NQR_line_MHz": 2.73}, "N1": {"Vzz_1e21_V_per_m2": -8.51, "asymmetry": 0.43, "Vzz_axis": "at 88° to its shortest bond (to C)", "isotope": "14N", "quadrupole_coupling_size_MHz": 4.21, "highest_NQR_line_MHz": 3.61}, "N2": {"Vzz_1e21_V_per_m2": -6.76, "asymmetry": 0.39, "Vzz_axis": "at 82° to the line to its nearest atom, an H", "isotope": "14N", "quadrupole_coupling_size_MHz": 3.34, "highest_NQR_line_MHz": 2.83}, "N3": {"Vzz_1e21_V_per_m2": -8.23, "asymmetry": 0.97, "Vzz_axis": "at 35° to its shortest bond (to C)", "isotope": "14N", "quadrupole_coupling_size_MHz": 4.07, "highest_NQR_line_MHz": 4.03}, "N4": {"Vzz_1e21_V_per_m2": -6.05, "asymmetry": 0.83, "Vzz_axis": "at 56° to its shortest bond (to C)", "isotope": "14N", "quadrupole_coupling_size_MHz": 2.99, "highest_NQR_line_MHz": 2.86}, "N5": {"Vzz_1e21_V_per_m2": -7.58, "asymmetry": 0.47, "Vzz_axis": "at 58° to its shortest bond (to C)", "isotope": "14N", "quadrupole_coupling_size_MHz": 3.75, "highest_NQR_line_MHz": 3.25}, "S": {"Vzz_1e21_V_per_m2": -21.2, "asymmetry": 0.88, "isotope": "33S", "quadrupole_coupling_size_MHz": 35.6, "highest_NQR_line_MHz": 19.9}}}, "structure": {"cell": {"a": 9.346, "b": 6.422, "c": 10.345, "beta": 98.33}, "sites": [["C", "2a", 0.0162, 0, 0.1193], ["C", "2a", 0.0356, 0.4268, 0.2944], ["C", "2a", 0.0574, 0.5887, 0.7711], ["C", "2a", 0.0938, 0.8196, 0.7851], ["C", "2a", 0.1012, 0.2632, 0.3942], ["C", "2a", 0.3591, 0.2391, 0.5085], ["C", "2a", 0.383, 0.7421, 0.4415], ["C", "2a", 0.3674, 0.7284, 0.0432], ["C", "2a", 0.466, 0.2419, 0.7149], ["C", "2a", 0.4597, 0.234, 0.3248], ["C", "2a", 0.4932, 0.2339, 0.4621], ["H", "2a", 0.001, 0.5645, 0.3432], ["H", "2a", 0.0629, 0.8477, 0.151], ["H", "2a", 0.0668, 0.4695, 0.9643], ["H", "2a", 0.0835, 0.2987, 0.4939], ["H", "2a", 0.1151, 0.4739, 0.2327], ["H", "2a", 0.11, 0.8709, 0.8869], ["H", "2a", 0.1549, 0.4975, 0.7638], ["H", "2a", 0.1978, 0.1612, 0.1482], ["H", "2a", 0.1713, 0.8029, 0.4001], ["H", "2a", 0.2399, 1.0012, 0.719], ["H", "2a", 0.2331, 0.7706, 0.5653], ["H", "2a", 0.3087, 0.8662, 0.067], ["H", "2a", 0.3172, 0.5874, 0.0741], ["H", "2a", 0.3706, 0.7236, 0.9384], ["H", "2a", 0.4682, 0.7293, 0.7478], ["O", "2a", 0.0323, 0.0703, 0.3554], ["O", "2a", 0.1203, 0.1318, 0.0754], ["O", "2a", 0.2229, 0.8524, 0.7287], ["N", "2a", 0.2566, 0.2456, 0.401], ["N", "2a", 0.2483, 0.7476, 0.4705], ["N", "2a", 0.3186, 0.2407, 0.2891], ["N", "2a", 0.3392, 0.2388, 0.6343], ["N", "2a", 0.4004, 0.746, 0.3152], ["S", "2a", 0.4468, 0.2411, 0.881]], "relaxed_in": "r²SCAN+rVV10", "starting_structure": "a measured one from the Crystallography Open Database"}, "ground_state": {"method": "r²SCAN+rVV10", "program": "dft", "energy_above_hull_meV_per_atom": 221, "magnetic_order": "none"}, "notes_on_the_results": {"notes": ["By Löwdin's projections, N1's p orbital along the axis of Vzz holds 1.53 electrons, and the two across it 1.13 each on average; N3's p orbital along the axis of Vzz holds 1.50 electrons, and the two across it 1.14 each on average; N5's p orbital along the axis of Vzz holds 1.59 electrons, and the two across it 1.20 each on average. These counts move charge from anions to cations, so they compare only between sites with like neighbours, and to about 0.03 electron. In our tests such counts followed large changes of a gradient, but not always those of about 10%.", "Where the asymmetry is near 1, Vzz's sign and axis say little.", "The remaining notes are on the crystal's structure and ground state.", "Its volume ends 7% smaller than in the measured structure from which it began. The calculation leaves out thermal and zero-point expansion."]}, "run_times": {"this_property": ["r²SCAN+rVV10 single point with electric field gradients (70 atoms, 72 k-points): 23 s on 16 vCPUs (AMD EPYC).", "r²SCAN+rVV10 single point (70 atoms, 72 k-points): 83 s on 16 vCPUs (Intel Xeon).", "Together these used 28 vCPU-minutes."]}}